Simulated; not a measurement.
{"formula": "Au8InAl2", "space_group": "C2/m", "property": "Mössbauer parameters", "of": {"nucleus": "197Au"}, "method": {"name": "r²SCAN", "program": "dft", "known_error": "Those of linear gold(I) were 11 to 38% too small, and those of square-planar gold(III) up to 1.9 mm/s off, most of all where the measured one is near zero."}, "notes": ["Spin–orbit coupling is left out, which can move the gradients at and beside Au and In. In our tests it moved some heavy elements' by next to nothing, and Bi's in Bi₂Se₃ by over half.", "The line was fitted to shifts from −1.47 to +2.45 mm/s, so one outside that range may be further off."], "caution": "Some of these results are doubtful; see the notes after them.", "values": {"sites": {"Au1": {"isomer_shift_mm_per_s": null, "quadrupole_splitting_mm_per_s": 0.61, "Vzz_1e21_V_per_m2": 5.75, "asymmetry": 0.0, "Vzz_axis": "at 45° to its shortest bond (to Al)"}, "Au2": {"isomer_shift_mm_per_s": null, "quadrupole_splitting_mm_per_s": -0.33, "Vzz_1e21_V_per_m2": -3.02, "asymmetry": 0.32, "Vzz_axis": "towards a neighbouring Al"}, "Au3": {"isomer_shift_mm_per_s": null, "quadrupole_splitting_mm_per_s": 1.83, "Vzz_1e21_V_per_m2": 16.3, "asymmetry": 0.6, "Vzz_axis": "at 51° to its shortest bond (to Al)"}, "Au4": {"isomer_shift_mm_per_s": null, "quadrupole_splitting_mm_per_s": 0.55, "Vzz_1e21_V_per_m2": 5.05, "asymmetry": 0.37, "Vzz_axis": "at 30° to its shortest bond (to Al)"}}}, "structure": {"cell": {"a": 15.702, "b": 3.896, "c": 6.622, "beta": 106.53}, "sites": [["Au", "4i", 0.0927, 0, 0.4521], ["Au", "4i", 0.1777, 0, 0.9352], ["Au", "4i", 0.3273, 0, 0.7404], ["Au", "4i", 0.4536, 0, 0.2669], ["In", "2a", 0, 0, 0], ["Al", "4i", 0.2919, 0, 0.3336]], "relaxed_in": "r²SCAN", "starting_structure": "a calculated one from the Alexandria database"}, "ground_state": {"method": "r²SCAN", "program": "dft", "energy_above_hull_meV_per_atom": 23, "magnetic_order": "none"}, "notes_on_the_results": {"notes": ["The parameters are for atoms at rest. Velocities are for the γ ray of 77.3 keV. The splitting has the sign of eQVzz, for the ground level's tabulated quadrupole moment Q of +547 mb (Stone, IAEA, INDC(NDS)-0833, 2021). A site's number counts its element's sites in the structure's order.", "At Au1 the isomer shift comes out as +0.68 mm/s.", "At Au1, a coarser mesh of k-points changes the quadrupole splitting by 0.04 mm/s.", "At Au2 the isomer shift comes out as +0.67 mm/s.", "At Au2, a coarser mesh of k-points changes the quadrupole splitting by 0.02 mm/s.", "At Au3 the isomer shift comes out as +2.79 mm/s.", "At Au4 the isomer shift comes out as +1.03 mm/s.", "By Löwdin's projections in the DFT code, Au1's d orbitals hold 9.70 electrons, and dxy + dx²−y² − (dxz + dyz)/2 − dz² is 0.00, with z along the axis of Vzz; Au3's d orbitals hold 9.66 electrons, and dxy + dx²−y² − (dxz + dyz)/2 − dz² is −0.02, with z along the axis of Vzz; Au4's d orbitals hold 9.71 electrons, and dxy + dx²−y² − (dxz + dyz)/2 − dz² is +0.03, with z along the axis of Vzz. These counts move charge from anions to cations, so they compare only between sites with like neighbours, and to about 0.03 electron. A positive imbalance makes Vzz more positive, but uneven p orbitals, which aren't counted, often outweigh it.", "The isomer shift is against a source in Pt, from the density at the nucleus by a straight line that is fitted to the measured shifts of 12 sites. It misses those by nearly a fifth of their range, so the shift isn't given as a value."]}, "run_times": {"this_property": ["r²SCAN single point with electric field gradients (11 atoms, 1,080 k-points): 58 s on 16 vCPUs (Intel Xeon).", "r²SCAN single point with electric field gradients on a coarser k-mesh as a check (11 atoms, 450 k-points): 53 s on 4 vCPUs (Intel Xeon).", "r²SCAN single point (11 atoms, 450 k-points): 19 s on 16 vCPUs (AMD EPYC).", "Together these used 24 vCPU-minutes."]}}